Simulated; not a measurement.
{"formula": "Rb3Be2PaO6", "space_group": "P-3m1", "property": "relaxed structure and formation energy", "method": {"name": "r²SCAN", "program": "dft", "known_error": "On compounds of Pa to Cm in our tests, with or without rVV10, it missed over 50 measured formation enthalpies by 0.07 to 0.08 eV per atom and 147 volumes by 2.2% on average. Its competing phases and elements may have used any of our builds. Put on one zero, their energies agreed within 0.13 meV per atom in nine of ten, but about one magnetic run in fifty ended in another state."}, "notes": ["The values with spin–orbit coupling rest on a further run, with no atom moved. All the others leave it out. With Pa to Cm we haven't tested the coupling's effect on the formation energy against measurement, and it can differ much between functionals and between programs.", "The hull is built from a list of measured and predicted phases of these elements, in the same method. Most of those were relaxed by a learned potential and then loosely by DFT, which in a few left the potential's cell as it was.", "In our tests the cohesive energies of Th to Cm missed by up to 1 eV per atom.", "A label such as Rb1 counts that element's sites, in the structure's order.", "The formation energy is relative to bcc Rb, hcp Be, tetragonal Pa and O₂ molecules.", "Our list of phases has no other structure of this formula, so none was compared.", "Few compounds of Pa have been made, so a missing competing phase is likelier than usual.", "Protactinium has no stable isotope, so this crystal is radioactive.", "Where empty 5f levels set the gap, that in r²SCAN can be far narrower than a hybrid functional's, and we haven't tested it against measurement."], "structure": {"cell": {"a": 5.747, "c": 7.21}, "sites": [["Rb", "1a", 0, 0, 0], ["Rb", "2d", "1/3", "2/3", 0.2497], ["Be", "2d", "1/3", "2/3", 0.6824], ["Pa", "1b", 0, 0, 0.5], ["O", "6i", 0.1773, 0.8227, 0.6809]], "relaxed_in": "r²SCAN", "before_relaxation": {"source": "a calculated one from the Alexandria database", "space_group": "P-3m1", "cell": {"a": 5.788, "c": 7.305}, "sites": [["Rb", "1a", 0, 0, 0], ["Rb", "2d", "1/3", "2/3", 0.2519], ["Be", "2d", "1/3", "2/3", 0.6813], ["Pa", "1b", 0, 0, 0.5], ["O", "6i", 0.1773, 0.8227, 0.6793]]}}, "values": {"formation_energy_eV_per_atom": -2.706, "energy_above_hull_meV_per_atom": 36, "cohesive_energy_eV_per_atom": 5.48, "band_gap_eV": 3.31, "gap_is_direct": true, "least_direct_gap_eV": 3.31, "density_g_per_cm3": 4.84, "volume_Å3_per_atom": 17.18, "magnetic_order": "none", "formation_energy_with_spin_orbit_eV_per_atom": -2.716, "band_gap_with_spin_orbit_eV": 3.32, "least_direct_gap_with_spin_orbit_eV": 3.32, "dimensions_of_bonding": 3, "is_polar": false, "nearest_neighbours_Å": {"Be–O": 1.55, "Pa–O": 2.19, "Rb–O": 2.9}, "neighbours": {"Rb1": "6 O at 2.90 Å", "Rb2": "6 O at 2.92 Å [3 more O at 3.48 Å]", "Be": "3 O at 1.55 Å [BeO₃ trigonal plane]", "Pa": "6 O at 2.19 Å [PaO₆ octahedron]", "O": "1 Be at 1.55 Å, 1 Pa at 2.19 Å and 3 Rb (1 at 2.90 and 2 at 2.92 Å)"}, "shortest_distances_of_other_pairs_Å": {"Rb–Be": 3.12, "Be–Pa": 3.57, "Rb–Pa": 3.61, "Rb–Rb": 3.77}, "lowest_mixture_of_other_formulas": [{"formula": "Rb3PaO4", "space_group": "P2/c", "share_of_atoms": 0.667, "formation_energy_eV_per_atom": -2.624, "structure_is_by_analogy": true}, {"formula": "BeO", "space_group": "P6_3mc", "share_of_atoms": 0.333, "formation_energy_eV_per_atom": -2.978, "structure_is_from": "the Materials Project"}], "energy_above_that_mixture_meV_per_atom": 36}, "notes_on_the_results": {"notes": ["DFT reaches this structure both by itself and after a learned potential has taken the relaxation's first steps. No distortion of lower symmetry was looked for, except any that an order of spins or orbitals brings, so the crystal may be unstable against one.", "Through its 3 O, Be shares corners with 3 Pa. Through its 6 O, Pa shares corners with 6 Be. That count leaves out Rb.", "No moments survive from a start with parallel spins.", "The band gap is direct, at Γ."]}, "run_times": {"relaxation_and_ground_state": ["The learned potential PET-MAD, first guess at the structure, which DFT may not use (12 atoms): 15 s on 4 vCPUs (AMD EPYC).", "r²SCAN single point, 4 runs (12 atoms): from 6 s (36 k-points) to 13 s (4×4×4 k-mesh, spin-polarised) on 4 vCPUs, summing to 42 s.", "r²SCAN relaxation, 2 runs (12 atoms): 11 s (36 k-points, 5 steps) and 21 s (4×4×4 k-mesh, 6 steps) on 4 vCPUs (Intel Xeon).", "r²SCAN single point with band energies, 2 runs (12 atoms, 4×4×4 k-mesh): 8 s (bands at 7 k-points) and 12 s (bands at 38 k-points) on 4 vCPUs (Intel Xeon).", "r²SCAN+SOC single point with band energies (12 atoms, 36 k-points, bands at 6 k-points): 15 s on 4 vCPUs (Intel Xeon).", "Together these used 8.3 vCPU-minutes."]}}